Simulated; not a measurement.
{"formula": "PaTi2O6", "space_group": "P-31m", "property": "magnetic ground state among collinear orders", "method": {"name": "r²SCAN", "program": "dft", "known_error": "On insulators without a U in our tests, it told rightly whether a magnet has a net moment or is an antiferromagnet in 124 of 135, missed measured ordered moments by 0.4 μB on average, and gave an order to 9 of 22 that really have none. Its competing phases and elements may have used any of our builds. Put on one zero, their energies agreed within 0.13 meV per atom in nine of ten, but about one magnetic run in fifty ended in another state."}, "notes": ["The moments are spins alone, and a site's is that within a sphere whose radius is about 0.4 of its atom's shortest bond.", "The values with spin–orbit coupling rest on a further run, with no atom moved and the spins started along c. All the others leave it out.", "Few compounds of Pa have been made, so a missing competing phase is likelier than usual."], "caution": "Some of these results are doubtful; see the notes after them.", "structure": {"cell": {"a": 5.078, "c": 4.842}, "sites": [["Pa", "1a", 0, 0, 0], ["Ti", "2d", "1/3", "2/3", 0.5], ["O", "6k", 0.3474, 0, 0.2724]], "relaxed_in": "r²SCAN", "starting_structure": "a calculated one from the Alexandria database"}, "values": {"magnetic_order": "antiferromagnetic", "kind_of_order_is_decided_in_this_method": false, "net_moment_μB_per_formula_unit": 0.0, "site_moments_μB": {"Pa": [0.08, -0.08], "Ti": [0.29, -0.29]}, "with_spin_orbit": {"sizes_of_spin_moments_μB": {"Ti": 0.29}}, "without_it_on_the_same_k_points": {"sizes_of_spin_moments_μB": {"Ti": 0.29}}, "list_of_orders": [{"order": "parallel spins (0.2 μB on Pa)", "energy_meV_per_magnetic_atom": 0}, {"order": "spins opposed in 1/3 of the Ti–Ti pairs at 2.94 Å and none at 4.83 Å", "energy_meV_per_magnetic_atom": 14.4}, {"order": "spins opposed in none of the Ti–Ti pairs at 2.94 Å and all at 4.83 Å", "energy_meV_per_magnetic_atom": 14.9}, {"order": "the ground state's order (spins opposed in 1/3 of the Ti–Ti pairs at 2.94 Å and all at 4.83 Å)", "energy_meV_per_magnetic_atom": 15.5}]}, "ground_state": {"method": "r²SCAN", "program": "dft", "energy_above_hull_meV_per_atom": 14}, "notes_on_the_results": {"notes": ["By their coarse meshes of k-points, the list's energies can be several meV off.", "The crystal lies 14 meV per atom above another structure of this formula, one built by analogy with a form of UTi₂O₆, in space group C2/m.", "The magnetic order is undecided, since the states that were compared may fill their orbitals differently. The values are for the one that ends lowest. Spins are opposed in 1/3 of the Ti–Ti pairs at 2.93 Å. The spins form (101) layers 1.1 to 2.2 Å apart, two up and two down.", "This is the lowest state found from 15 collinear starts. The list's distances and energies, per Ti, are from rougher runs with fewer k-points, on the structure relaxed from parallel spins. With the two compared states relaxed and with the full k-points, this state lies 42 meV per Ti below parallel spins. The list leaves out further states, from +16.6 up.", "The starting structure's symmetry leaves electrons in a partly filled degenerate level, which this order's lower symmetry splits. Parallel spins weren't found with it split alike, so the difference between the two isn't a coupling of spins alone.", "In its magnetic order, a distortion strains the crystal by up to 1.0% and shifts atoms by up to 0.07 Å, which is averaged out in the structure that is given. Before that averaging, Ti has 6 O (2 at 1.96, 2 at 1.98 and 2 at 2.04 Å).", "In r²SCAN, a gap as narrow as this crystal's is often half the real one, or less."]}}